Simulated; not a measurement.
{"formula": "Ce2MgGe2", "space_group": "P4/mbm", "property": "Bader charges", "method": {"name": "r²SCAN, with Bader's analysis of the density", "program": "our DFT code", "known_error": "In our tests on over 100 crystals, our DFT code's and VASP's mean charges of an element differed by 0.01 e in the median, and by about 0.3 e at most, in perchlorates, where our DFT code's match a calculation with all the electrons."}, "notes": ["A Bader charge is not an oxidation state: in a salt it's usually smaller, and in an alloy it also counts how the atoms share the space.", "Our own script averages the atoms' charges, and gives any maximum of the density on a bond between two like atoms of a non-metal or metalloid to those atoms.", "The remaining notes are on the crystal's structure and ground state.", "r²SCAN leaves the 4f electron of trivalent Ce at the Fermi level, which can make an insulator a metal. A partly filled 4f shell has several states in r²SCAN, and a calculation can end in one that is up to 0.1 eV per atom above the lowest.", "r²SCAN can give a metal moments that are too large, or that the real one lacks, and can choose the wrong order."], "caution": "Some of these results are doubtful; see the notes after them.", "values": {"mean_charges_e": null}, "structure": {"cell": {"a": 7.493, "c": 4.439}, "sites": [["Ce", "4g", 0.1783, 0.6783, 0], ["Mg", "2b", 0, 0, 0.5], ["Ge", "4h", 0.3801, 0.8801, 0.5]], "relaxed_in": "r²SCAN", "starting_structure": "a measured one from the Crystallography Open Database"}, "ground_state": {"method": "r²SCAN", "program": "our DFT code", "energy_above_hull_meV_per_atom": 0, "magnetic_order": "antiferromagnetic", "kind_of_order_is_decided_in_this_method": false}, "notes_on_the_results": {"notes": ["A run for this analysis departs from the ground state's: a moment differs by 1.94 μB. So one of the two isn't converged, or they are in different states. For that reason its figures, which follow, don't count as the crystal's values.", "Bader charges, in e, as each element's mean: Ce +1.26, Mg +0.87 and Ge −1.70.", "The atoms' regions have mean volumes, in Å³, of: Ce 24.0, Mg 14.7 and Ge 31.0.", "The remaining notes are on the crystal's structure and ground state.", "The magnetic order is undecided, since the states that were compared may fill their orbitals differently."]}, "run_times": {"this_property": ["Our DFT code, r²SCAN single point with Bader charges, with its SCF unconverged (40 atoms, 100 k-points, spin-polarised): 34 min on 16 vCPUs (AMD EPYC).", "Our DFT code, r²SCAN single point with Bader charges (40 atoms, 100 k-points, spin-polarised): 3.2 h on 32 vCPUs (Intel Xeon).", "Together these used 112 vCPU-hours."]}}